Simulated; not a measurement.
{"formula": "Zn2TeSe", "space_group": "Cm", "property": "band gap", "method": {"name": "HSE06, without phonons or spin–orbit coupling, but for the values that name the coupling", "program": "dft", "known_error": "In our tests on 150 semiconductors to which it gave 1 to 4 eV, HSE06 missed the measured gap by 0.3 eV on average, and was up to about 1 eV too narrow in ionic ones."}, "notes": ["The change that spin–orbit coupling makes to the gap is from HSE06 made self-consistent with it.", "In our tests on 16 gaps under 4 eV, HSE06 with the coupling was 0.2 eV narrower than measured on average, and it can be 1 eV narrower in an ionic crystal."], "structure": {"cell": {"a": 13.736, "b": 4.154, "c": 7.17, "beta": 100.22}, "sites": [["Zn", "2a", 0, 0, 0], ["Zn", "2a", 0.2363, 0, 0.7482], ["Zn", "2a", 0.4827, 0, 0.4668], ["Zn", "2a", 0.7463, 0, 0.2215], ["Te", "2a", 0.4301, 0, 0.8009], ["Te", "2a", 0.6761, 0, 0.54], ["Se", "2a", 0.1819, 0, 0.0543], ["Se", "2a", 0.9276, 0, 0.2906]], "relaxed_in": "r²SCAN+rVV10", "starting_structure": "a calculated one from the Alexandria database"}, "values": {"band_gap_eV": 2.11, "gap_type": "direct", "valence_top_at": "Γ", "conduction_bottom_at": "Γ", "least_direct_gap_eV": 2.11, "band_gap_with_spin_orbit_eV": 1.91, "least_direct_gap_with_spin_orbit_eV": 1.91}, "measured": ["Measured on ZnSe0.5Te0.5 (alloy, F-43m): band gap 2.3 eV.", "Measured on ZnSe0.5Te0.5 (alloy, F-43m): band gap 2.12 eV."], "ground_state": {"method": "r²SCAN+rVV10", "program": "dft", "energy_above_hull_meV_per_atom": 18, "band_gap_eV": 1.59, "band_gap_with_spin_orbit_eV": 1.42, "magnetic_order": "none"}, "run_times": {"this_property": ["HSE06 single point with band energies (8 atoms, 64 k-points, bands at 2 k-points): 20 s on 16 vCPUs (AMD EPYC).", "HSE06 single point (8 atoms, 16 k-points): 9 s on 16 vCPUs (AMD EPYC).", "HSE06+SOC single point (8 atoms, 16 k-points): 32 s on 16 vCPUs (AMD EPYC).", "Together these used 16 vCPU-minutes."]}}